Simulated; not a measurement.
{"formula": "Ga2CrTe4", "space_group": "P-3m1", "property": "magnetic ground state among collinear orders", "method": {"name": "r²SCAN+rVV10", "program": "dft", "known_error": "On metals of V to Ni other than oxides and halides in our tests, it told rightly whether a magnet has a net moment or is an antiferromagnet in 82 of 96, made strong magnets' net moments 14% too large on average, and gave moments to 13 of 22 that have no magnetic order. Its competing phases and elements may have used one too. Put on one zero, their energies agreed within 0.13 meV per atom in nine of ten, but about one magnetic run in fifty ended in another state."}, "notes": ["The moments are spins alone, and a site's is that within a sphere whose radius is about 0.4 of its atom's shortest bond.", "A label such as Te1 counts that element's sites, in the structure's order.", "The values with spin–orbit coupling rest on a further run, with no atom moved and the spins started along c. All the others leave it out.", "The polarisation is averaged over about 0.1 eV.", "Moments that are too large can reverse the polarisation's sign, as they do in iron.", "In our tests, without rVV10, r²SCAN made most magnetic metals' net moments too large, a few by over half. A weak moment can be several times too large, and even a large one may not be real."], "caution": "Some of these results are doubtful; see the notes after them.", "values": {"magnetic_order": "ferromagnetic", "kind_of_order_is_decided_in_this_method": false, "net_moment_μB_per_formula_unit": 3.74, "magnetisation_T": 0.21, "site_moments_μB": {"Cr": 3.59, "Te1": -0.09}, "spin_polarisation_at_fermi_level_percent": 61, "with_spin_orbit": {"sizes_of_spin_moments_μB": {"Cr": 3.59}, "net_spin_moment_μB_per_formula_unit": 3.68}, "without_it_on_the_same_k_points": {"sizes_of_spin_moments_μB": {"Cr": 3.59}, "net_spin_moment_μB_per_formula_unit": 3.67}, "list_of_orders": [{"order": "parallel spins", "energy_meV_per_magnetic_atom": 0}, {"order": "spins opposed in none of the Cr–Cr pairs at 4.15 Å, none at 7.18 Å and all at 13.86 Å", "energy_meV_per_magnetic_atom": 2.8}, {"order": "spins opposed in 1/3 of the Cr–Cr pairs at 4.15 Å, 2/3 at 7.18 Å and none at 13.86 Å", "energy_meV_per_magnetic_atom": 49}, {"order": "spins opposed in 2/3 of the Cr–Cr pairs at 4.15 Å, 2/3 at 7.18 Å and none at 13.86 Å", "energy_meV_per_magnetic_atom": 118}]}, "structure": {"cell": {"a": 4.144, "c": 13.867}, "sites": [["Ga", "2d", "1/3", "2/3", 0.2912], ["Cr", "1a", 0, 0, 0], ["Te", "2d", "1/3", "2/3", 0.1031], ["Te", "2d", "1/3", "2/3", 0.6215]], "relaxed_in": "r²SCAN+rVV10", "starting_structure": "a calculated one, made by putting other elements into a structure from the Materials Project or the Crystallography Open Database and relaxing it with the learned potential PET-OMat"}, "ground_state": {"method": "r²SCAN+rVV10", "program": "dft", "energy_above_hull_meV_per_atom": 43}, "notes_on_the_results": {"notes": ["By their coarse meshes of k-points, the list's energies can be several meV off.", "The magnetic order is undecided, since the lowest states are too close to rank with confidence. One of them has opposed spins and no net moment, and the values are for another.", "This is the lowest state found from ten collinear starts. The list's distances and energies, per Cr, are from rougher runs with fewer k-points, on the structure relaxed from parallel spins. With the two compared states relaxed and with the full k-points, the best other state lies 2.0 meV per Cr higher. The list leaves out further states, from +119 up."]}}